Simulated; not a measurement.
{"formula": "Mg2Ru3Ga5", "space_group": "C2/c", "property": "relaxed structure and formation energy", "method": {"name": "r²SCAN", "program": "dft", "known_error": "On alloys and other crystals with few anions or none in our tests, it missed measured formation enthalpies by 0.05 eV per atom and volumes by 1.5% on average. Its competing phases and elements may have used any of our builds. Put on one zero, their energies agreed within 0.13 meV per atom in nine of ten, but about one magnetic run in fifty ended in another state."}, "notes": ["A learned potential took the relaxation's first steps, and DFT finished it. No distortion of lower symmetry was looked for, except any that an order of spins or orbitals brings, so the crystal may be unstable against one.", "The hull is built from a list of measured and predicted phases of these elements, in the same method. Most of those were relaxed by a learned potential and then loosely by DFT, which in a few left the potential's cell as it was.", "In our tests the cohesive energies of 22 transition metals missed by 0.4 eV per atom on average, and a compound carries its elements' errors in proportion.", "The states at the Fermi level are averaged over about 0.1 eV.", "A label such as Ru1 counts that element's sites, in the structure's order.", "The formation energy is relative to hcp Mg, hcp Ru and α-Ga.", "Our list of phases has no other structure of this formula, so none was compared."], "values": {"formation_energy_eV_per_atom": -0.291, "energy_above_hull_meV_per_atom": 79, "cohesive_energy_eV_per_atom": 3.94, "band_gap_eV": 0.0, "states_at_fermi_level_per_eV_per_atom": 0.37, "unenhanced_sommerfeld_coefficient_mJ_per_K2_per_mol_of_atoms": 0.87, "density_g_per_cm3": 7.54, "volume_Å3_per_atom": 15.44, "magnetic_order": "none", "dimensions_of_bonding": 3, "is_polar": false, "nearest_neighbours_Å": {"Ru–Ga": 2.47, "Mg–Ga": 2.71}, "neighbours": {"Mg": "7 Ga at 2.71 to 3.17 Å, 4 Ru at 2.82 to 3.01 Å and 2 Mg at 2.90 and 2.95 Å", "Ru1": "8 Ga at 2.52 to 2.60 Å and 2 Ru at 2.85 Å", "Ru2": "6 Ga at 2.47 to 2.75 Å and 4 Mg at 2.82 to 3.01 Å", "Ga1": "4 Ru (2 at 2.61 and 2 at 2.75 Å), 6 Ga (2 at 2.69, 2 at 2.82 and 2 at 3.22 Å) and 2 Mg at 2.97 Å", "Ga2": "4 Ru at 2.47 to 2.63 Å, 3 Ga (1 at 2.57, 1 at 2.85 and 1 at 2.93 Å) and 4 Mg at 2.71 to 3.17 Å", "Ga3": "4 Ru at 2.47 to 2.66 Å, 6 Ga at 2.57 to 3.22 Å and 2 Mg at 2.91 and 3.06 Å"}, "lowest_mixture_of_other_formulas": [{"formula": "MgRuGa2", "space_group": "P2_1/c", "share_of_atoms": 0.6, "formation_energy_eV_per_atom": -0.373, "structure_is_by_analogy": true}, {"formula": "MgRu2Ga2", "space_group": "P4/mbm", "share_of_atoms": 0.25, "formation_energy_eV_per_atom": -0.324, "structure_is_from": "OQMD"}, {"formula": "RuGa2", "space_group": "Fddd", "share_of_atoms": 0.15, "formation_energy_eV_per_atom": -0.439, "structure_is_from": "the Materials Project"}], "energy_above_that_mixture_meV_per_atom": 79}, "structure": {"cell": {"a": 9.257, "b": 12.126, "c": 5.58, "beta": 99.69}, "sites": [["Mg", "8f", 0.1212, 0.2294, 0.1093], ["Ru", "4e", 0, 0.4754, 0.25], ["Ru", "8f", 0.1525, 0.1455, 0.6128], ["Ga", "4e", 0, 0.0163, 0.25], ["Ga", "8f", 0.1154, 0.3472, 0.6], ["Ga", "8f", 0.2269, 0.4637, 0.0353]], "relaxed_in": "r²SCAN", "before_relaxation": {"source": "a calculated one from the Alexandria database", "space_group": "C2/c", "cell": {"a": 9.323, "b": 12.248, "c": 5.634, "beta": 99.49}, "sites": [["Mg", "8f", 0.1215, 0.2288, 0.1103], ["Ru", "4e", 0, 0.4751, 0.25], ["Ru", "8f", 0.152, 0.1452, 0.6138], ["Ga", "4e", 0, 0.0176, 0.25], ["Ga", "8f", 0.1147, 0.3468, 0.5991], ["Ga", "8f", 0.227, 0.4629, 0.0327]]}}, "notes_on_the_results": {"notes": ["No lower state came from starting with parallel or opposed spins."]}, "run_times": {"relaxation_and_ground_state": ["The learned potential PET-MAD, first guess at the structure, which DFT may not use (20 atoms): 12 s on 4 vCPUs (AMD EPYC).", "r²SCAN single point (20 atoms, 30 k-points, spin-polarised): 32 s on 4 vCPUs (Intel Xeon).", "r²SCAN single point, 11 runs: from 10 s (20 atoms, 120 k-points, light settings) to 73 s (40 atoms, 64 k-points, spin-polarised, light settings) on 16 vCPUs (Intel Xeon), summing to 6.2 min.", "r²SCAN relaxation (20 atoms, 120 k-points, 9 steps): 35 s on 16 vCPUs (Intel Xeon).", "r²SCAN single point with band energies (20 atoms, 175 k-points, bands at 230 k-points): 35 s on 16 vCPUs (Intel Xeon).", "Together these used 2.0 vCPU-hours."]}}